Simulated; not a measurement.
{"formula": "PtZn", "space_group": "P4/mmm", "property": "optical response and colour of a metal", "method": {"name": "r²SCAN", "program": "dft", "known_error": "In our tests on 21 metals, its reflectance near 633 nm missed the measured one by 4 percentage points in the median, but by 19 to 28 in copper, TiN and AuAl₂, and in an earlier test by 38 in VN."}, "notes": ["The spectrum is that of independent particles, without local fields or spin–orbit coupling. The free electrons' damping isn't calculated, but taken as 0.1 eV. The transitions between bands are smeared by 0.1 eV, and their lifetimes, which would smooth peaks and dips, are left out.", "A reflectance is a flat surface's at normal incidence, and the colour is that of its mirror reflection in daylight. They and ε are means over polarisations. The film is free-standing and has that mean ε, and the sunlight is AM1.5G. The sphere is far smaller than the wavelength, and a value for a range is a mean over photon energy.", "The lowest plasmon is taken as the first energy at which ε₁ rises through zero with an ε₂ under 2, or under 5 if that zero is sharp. The strongest peak of energy loss can lie far higher. Over 8 eV ε₁ often grazes zero, so the plasmon can be many eV wide, and another zero could have counted. Its energy hasn't been tested against measurement.", "The remaining notes are on the crystal's structure and ground state.", "A real form can lie above another if it is made at high pressure or temperature. DFT can also misrank two forms, as r²SCAN puts rutile above anatase, and hcp Co above bcc."], "structure": {"cell": {"a": 3.128, "c": 2.893}, "sites": [["Pt", "1a", 0, 0, 0], ["Zn", "1d", 0.5, 0.5, 0.5]], "relaxed_in": "r²SCAN", "starting_structure": "a calculated one from the Open Quantum Materials Database"}, "values": {"unscreened_plasma_energy_of_free_electrons_eV": 7.61, "least_unscreened_plasma_energy_over_polarisations_eV": 6.11, "polarisation_of_plasmon_and_onset": "across c", "lowest_plasmon_eV": 19.01, "interband_onset_eV": null, "reflectance_percent": {"450 nm": 48, "550 nm": 56, "633 nm": 61, "650 nm": 62}, "permittivity_at_633_nm": {"ε1": -6.0, "ε2": 13}, "interband_ε2": {"0.5 eV": 14, "0.75 eV": 8.5, "1 eV": 8.8, "1.25 eV": 11, "1.5 eV": 12, "2 eV": 12, "3 eV": 9.7, "5 eV": 6.2}, "plasmonic_quality_−ε1/ε2_at_633_nm": 0.46, "colour_CIELAB": {"L*": 80, "a*": 1, "b*": 8, "C*": 8}, "sunlight_absorbed_by_an_opaque_piece_percent": 32, "daylight_through_a_10_nm_film_percent": 33, "width_of_hyperbolic_range_eV": 0.0, "absorption_of_a_small_sphere_in_water_um2_per_um3": {"400 to 700 nm": 23, "700 to 1350 nm": 4.8}, "mean_interband_ε2_from_800_to_2500_nm": 10}, "ground_state": {"method": "r²SCAN", "program": "dft", "energy_above_hull_meV_per_atom": 40, "magnetic_order": "none"}, "notes_on_the_results": {"notes": ["The free electrons' plasma energy is 7.61 eV (8.3 across c and 6.1 along c). The plasmon is given for light polarised across c, where the crystal conducts best. That polarisation's ε₁ first rises through zero at 4.43 eV, but with an ε₂ of 5.4 that is too damped to count as a plasmon. The lowest zero that is sharp, or has little loss, is the plasmon at 19.01 eV.", "Up to 8 eV, the mean ε₂ of the transitions between bands has a local peak of 12 at 1.8 eV. For light polarised across c, the ε₂ of the transitions between bands is already over 1 at 0.3 eV, the lowest energy that is looked at, so no onset is given. A clear window, in which it stays under 1 just above the plasmon, is looked for only where the plasmon lies under 5 eV.", "At 633 nm, by axis, ε is −9.4 + 10i across c and 0.89 + 19i along c. Depending on the polarisation, it reflects 66% across c and 52% along c, a contrast of 15 points by the unrounded values.", "The absorption of a small sphere of it in water has no strong, clear peak between 0.5 and 5 eV, but rises to 52 μm² per μm³ by 5 eV. The sphere's plasmon needs ε₁ near −3.5 and a small ε₂.", "From 6.17 eV to 6.92 eV, ε₁ is negative for one polarisation and positive for another, and that is the widest of several such stretches. But to count as hyperbolic it has to be larger in size than ε₂ in both, and no such range is 0.05 eV wide. Within that stretch it comes nearest at 6.41 eV, where ε is 0.18 + 5.3i across c and −0.23 + 6.7i along c.", "The remaining notes are on the crystal's structure and ground state.", "The crystal's relaxation began in space group Pmma with 4 atoms in the primitive cell, and ended within 0.03 Å of the higher symmetry of space group P4/mmm.", "The crystal lies 40 meV per atom above another structure of this formula, one from the Materials Project in space group P4/mmm too, with much the same sites."]}, "run_times": {"this_property": ["r²SCAN single point with independent-particle optics (2 atoms, 1,960 k-points, 490-point k-mesh for the optics, 31 bands, k·p interpolation between the k-points): 26 s on 4 vCPUs (Intel Xeon)."]}}